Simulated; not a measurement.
{"formula": "FeS2", "space_group": "Pa-3", "property": "surface energy and band edges", "of": {"face": "(1 0 0)", "termination": "S, with Fe at 0.62 Å beneath it as cut"}, "method": {"name": "r²SCAN on a slab, with HSE06 for the band edges that are marked so", "program": "dft", "known_error": "In our tests on ten faces, ionisation energies were on average 0.4 eV off in HSE06 and 0.8 in r²SCAN, and up to 1.1 and 1.7 too low (MgO), and seven faces' affinities 0.3 and 0.4 eV off on average, and up to 0.9 and 1.2; the surface energy is untested."}, "notes": ["The slab has no spin, so any moment that Fe would take up at the face is left out.", "The band edges are the crystal's own, and leave out the face's states in the gap.", "The cut breaks 13.7 Fe–S (2.26 Å) bonds per nm², for the two new faces together.", "The slab is bare and stoichiometric. A learned potential (PET-OMat) chose its cut and starting positions, from which r²SCAN relaxed it, with its middle held. A reconstruction may have been missed.", "The remaining notes are on the crystal's structure and ground state.", "A real form can lie above another if it is made at high pressure or temperature. DFT can also misrank two forms, as r²SCAN puts rutile above anatase, and hcp Co above bcc."], "caution": "Some of these results are doubtful; see the notes after them.", "structure": {"cell": {"a": 5.403}, "sites": [["Fe", "4a", 0, 0, 0], ["S", "8c", 0.385, 0.385, 0.385]], "relaxed_in": "r²SCAN", "starting_structure": "a measured one from the Crystallography Open Database", "slab": {"atoms": 36, "thickness_A": 16.2, "surface_cell": {"a": 5.4, "b": 5.4, "gamma": 90.0}}}, "values": {"surface_energy_J_per_m2": 1.19, "ionisation_energy_eV": 5.36, "electron_affinity_eV": 4.45, "ionisation_energy_hse06_eV": 6.26, "electron_affinity_hse06_eV": 4.04, "gap_at_face_eV": 0.77, "filled_surface_states_above_valence_top_eV": 0.15, "tensile_surface_stress_averaged_over_directions_N_per_m": 0.4, "outer_atoms_move_out_from_slab_middle_A": {"S": -0.02}}, "ground_state": {"method": "r²SCAN", "program": "dft", "energy_above_hull_meV_per_atom": 11, "magnetic_order": "none"}, "notes_on_the_results": {"notes": ["The band edges in HSE06 rest on its gap for the crystal, of 2.23 eV. If this gap lies between the filled and the empty d levels of Fe, HSE06 may overstate it, since in pyrite it sets such levels over 1 eV farther apart than GW does (Zhang and Jiang, 2021, Front. Chem. 9, 747972).", "The remaining notes are on the crystal's structure and ground state.", "The crystal lies 11 meV per atom above another structure of this formula, a measured one (COD 9013067) in space group Pnnm.", "At its size, the gap in r²SCAN is typically 20 to 40% too narrow, by our tests, and can be under half the real one."]}, "run_times": {"this_property": ["The learned potential PET-OMat, first guess at the structure, which DFT may not use (12 atoms): 8 s on 4 vCPUs (AMD EPYC).", "The learned potential PET-OMat, screening and relaxations of candidate slabs, 3 runs (at most 128 atoms): from 71 s (1 face) to 5.3 min (8 faces) on 16 vCPUs (AMD EPYC), summing to 8.0 min.", "r²SCAN relaxation in a fixed cell, 8 runs (cell with vacuum): from 16 s (24 atoms, 25 k-points, 5 steps) to 90 s (60 atoms, 35 k-points, 4 steps) on 16 vCPUs (Intel Xeon), summing to 5.5 min.", "r²SCAN single point, 6 runs: from 14 s (24 atoms, 9 k-points, cell with vacuum) to 1.9 min (12 atoms, 1,344 k-points) on 4 vCPUs (Intel Xeon), summing to 4.0 min.", "r²SCAN single point, 6 runs: from 24 s (12 atoms, 1,360 k-points) to 2.4 min (60 atoms, 80 k-points, cell with vacuum) on 16 vCPUs (Intel Xeon), summing to 5.6 min.", "r²SCAN single point with band energies, 2 runs (cell with vacuum): 41 s (36 atoms, 36 k-points, bands at 28 k-points) and 3.5 min (60 atoms, 80 k-points, bands at 22 k-points) on 16 vCPUs (Intel Xeon).", "r²SCAN single point with band energies, 2 runs (12 atoms, bands at 1 k-point): 8 s (5×5×5 k-mesh) and 9 s (108 k-points) on 4 vCPUs (Intel Xeon).", "HSE06 single point with band energies (12 atoms, 5×5×5 k-mesh, bands at 1 k-point): 20 s on 16 vCPUs (AMD EPYC).", "HSE06 single point, 3 runs (cell with vacuum): from 35 s (24 atoms, 9 k-points) to 3.3 min (48 atoms, 9 k-points) on 16 vCPUs (Intel Xeon), summing to 6.8 min.", "Together these used 8.4 vCPU-hours.", "These runs were for 3 cuts of its faces together."]}}